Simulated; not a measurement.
{"formula": "Ag2SO3", "space_group": "P2_1/c", "property": "effective masses", "method": {"name": "r²SCAN without spin–orbit coupling or phonons, as the bare bands' conductivity masses, averaged over each edge's carriers at 300 K", "program": "The DFT code and BoltzTraP2 26.3.1", "known_error": "In our tests against HSE06 with spin–orbit coupling, r²SCAN's mean masses were 8% off for the electrons of 12 semiconductors and 13% off for the holes of nine, which were mostly too light."}, "notes": ["A carrier's mass is the harmonic mean over directions.", "The distance to the next band is the least at one k-point, among the states within 0.1 eV of the edge.", "Coordinates of k are in the reciprocal axes of the conventional cell.", "The remaining notes are on the crystal's structure and ground state.", "r²SCAN puts Cu's and Ag's filled d levels too high, so such a compound's gap is typically 0.8 to 1.5 eV too narrow, and can close."], "values": {"electron_mass_mₑ": 1.9, "electron_masses_by_direction_mₑ": {"at 10° from c": 0.97, "along b": 3.1, "at 10° from the normal to the bc plane": 3.9}, "electron_density_of_states_mass_mₑ": 4.7, "effective_density_of_conduction_states_at_300_K_per_cm3": 2.6e+20, "conduction_bottom_at": "near k = (0.19, 0.09, 0.02)", "distance_to_the_next_conduction_band_eV": 0.13, "hole_mass_mₑ": 1.9, "hole_masses_by_direction_mₑ": {"at 11° from c": 1.2, "along b": 2.1, "at 11° from the normal to the bc plane": 3.4}, "hole_density_of_states_mass_mₑ": 3.0, "effective_density_of_valence_states_at_300_K_per_cm3": 1.3e+20, "valence_top_at": "near k = (0.21, 0, −0.17)", "distance_to_the_next_valence_band_eV": 0.1}, "structure": {"cell": {"a": 4.603, "b": 8.01, "c": 10.276, "beta": 111.88}, "sites": [["Ag", "4e", 0.069, 0.0217, 0.2027], ["Ag", "4e", 0.3652, 0.1129, 0.5641], ["S", "4e", 0.313, 0.7076, 0.6201], ["O", "4e", 0.1644, 0.6238, 0.1281], ["O", "4e", 0.3086, 0.6944, 0.4721], ["O", "4e", 0.3462, 0.2196, 0.784]], "relaxed_in": "r²SCAN", "starting_structure": "a measured one from the Crystallography Open Database"}, "ground_state": {"method": "r²SCAN", "program": "dft", "energy_above_hull_meV_per_atom": 97, "magnetic_order": "none"}, "run_times": {"this_property": ["r²SCAN single point with band energies, 6 runs (24 atoms, 36 k-points): from 11 s (bands at 52 k-points) to 37 s (bands at 320 k-points) on 16 vCPUs, summing to 2.3 min.", "r²SCAN single point with band energies (24 atoms, 36 k-points, bands at 2 k-points): 11 s on 4 vCPUs (AMD EPYC).", "BoltzTraP2, band interpolation and Boltzmann transport (24 atoms, 6 bands, 801 irreducible k-points): 24 s on 4 vCPUs (Intel Xeon).", "Together these used 39 vCPU-minutes."]}}